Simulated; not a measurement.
{"formula": "BaS4O13", "space_group": "C2/c", "property": "Seebeck coefficient against doping and temperature", "of": {"carriers": "electrons"}, "method": {"name": "Boltzmann equation at a constant relaxation time, on r²SCAN's bands with spin–orbit coupling", "program": "The DFT code and BoltzTraP2 26.3.1", "known_error": "In our only tests with gaps over 1 eV in r²SCAN, on three oxides and TiCoSb, whose gaps reach 2.2 eV, it fell short of all 14 measured coefficients, typically by a third. Our checks add no k-points between the lines that a note describes, so a value can occasionally be off by several times what they show, above all where many bands cross near an edge, as in a supercell."}, "notes": ["Each mass is that of one parabolic band with as many electrons and the same conductivity or Seebeck coefficient.", "The values without an axis are for grains of all orientations side by side. In so low a symmetry the axes are the conductivity's principal ones, which are found anew at each doping and temperature.", "While one sign of carrier conducts, the coefficient depends on how the relaxation time changes with energy, and not on its length. The second set of values has scattering in proportion to the density of states, which in doped crystals missed measurements by more, nearly always falling short, and sometimes had the wrong sign.", "The highest power factor is sought among the dopings of 10¹⁷ to 10²¹ per cm³ that give the coefficient the carriers' own sign, and leave the Fermi level within 0.5 eV of the gap.", "Doping only moves the Fermi level in the static crystal's bands, which is crude at 10²¹ per cm³. Phonon drag and polarons are left out, and whether the crystal can be so doped or so heated isn't calculated.", "The remaining notes are on the crystal's structure and ground state.", "The gap in r²SCAN is typically 20 to 30% too narrow, by our tests."], "values": {"net_doping_per_cm3": [1e+18, 1e+19, 1e+20, 1e+21], "seebeck_coefficient_microvolt_per_K": {"300 K": [-470, -275, -108, -21], "600 K": [-562, -365, -179, -44], "900 K": [-618, -420, -228, -68]}, "seebeck_coefficient_with_scattering_by_density_of_states_microvolt_per_K": {"300 K": [-419, -226, -67, 27], "600 K": [-504, -307, -122, 25], "900 K": [-557, -359, -166, 3]}, "seebeck_coefficient_by_axis_microvolt_per_K": {"best conducting": {"300 K": [-470, -275, -108, -28], "600 K": [-563, -366, -180, -53], "900 K": [-622, -424, -232, -76]}, "second": {"300 K": [-471, -276, -109, -20], "600 K": [-564, -367, -180, -42], "900 K": [-619, -421, -229, -67]}, "third": {"300 K": [-468, -273, -105, -9], "600 K": [-557, -360, -173, -29], "900 K": [-611, -413, -220, -54]}}, "conductivity_over_relaxation_time_1e18_per_ohm_m_s": {"300 K": [0.032, 0.32, 3.0, 16], "600 K": [0.028, 0.28, 2.6, 14], "900 K": [0.022, 0.22, 2.0, 11]}, "conductivity_over_relaxation_time_by_axis_1e18_per_ohm_m_s": {"best conducting": {"300 K": [0.037, 0.36, 3.4, 19], "600 K": [0.032, 0.32, 3.0, 17], "900 K": [0.025, 0.25, 2.3, 14]}, "second": {"300 K": [0.035, 0.35, 3.3, 19], "600 K": [0.031, 0.31, 2.9, 16], "900 K": [0.024, 0.24, 2.2, 13]}, "third": {"300 K": [0.025, 0.24, 2.2, 11], "600 K": [0.021, 0.21, 1.9, 9.2], "900 K": [0.016, 0.16, 1.4, 7.5]}}, "fermi_level_above_the_conduction_band_bottom_eV": {"300 K": [-0.08, -0.01, 0.08, 0.32], "600 K": [-0.21, -0.09, 0.05, 0.29], "900 K": [-0.38, -0.2, -0.01, 0.24]}, "conductivity_mass_in_electron_masses": {"300 K": [0.88, 0.88, 0.95, 1.7], "600 K": [1.0, 1.0, 1.1, 2.0], "900 K": [1.3, 1.3, 1.4, 2.5]}, "seebeck_mass_in_electron_masses": {"300 K": [0.83, 0.83, 0.85, 0.7], "600 K": [0.85, 0.85, 0.86, 0.73], "900 K": [0.88, 0.88, 0.88, 0.77]}, "highest_power_factor_over_relaxation_time_1e10_W_per_m_K2_s": {"300 K": 3.6, "600 K": 8.4, "900 K": 11}, "doping_at_that_power_factor_per_cm3": {"300 K": 6e+19, "600 K": 1e+20, "900 K": 2e+20}, "seebeck_coefficient_at_that_power_factor_microvolt_per_K": {"300 K": -139, "600 K": -157, "900 K": -175}, "gap_of_these_bands_eV": 5.73}, "structure": {"cell": {"a": 9.312, "b": 11.847, "c": 9.63, "beta": 98.3}, "sites": [["Ba", "4e", 0, 0.1968, 0.25], ["S", "8f", 0.0964, 0.3274, 0.8821], ["S", "8f", 0.243, 0.0446, 0.5755], ["O", "4e", 0, 0.6092, 0.25], ["O", "8f", 0.0024, 0.2603, 0.9527], ["O", "8f", 0.1292, 0.0152, 0.1293], ["O", "8f", 0.1399, 0.4313, 0.9713], ["O", "8f", 0.157, 0.3938, 0.3257], ["O", "8f", 0.2097, 0.0919, 0.4377], ["O", "8f", 0.2152, 0.2743, 0.8302]], "relaxed_in": "r²SCAN", "starting_structure": "a calculated one from the Materials Project"}, "ground_state": {"method": "r²SCAN", "program": "dft", "energy_above_hull_meV_per_atom": 0, "magnetic_order": "none"}, "notes_on_the_results": {"notes": ["The bands have a gap of 5.73 eV, against a gap of 5.73 eV without spin–orbit coupling.", "Within 0.3 eV of their bottom, the conduction bands have minima at Γ (one valley).", "The sums count the calculated bands' states within 1.2 eV of the band edges, with BoltzTraP2's limit on the Fermi function's argument (fd._FD_XMAX) set to 60. For the second set, our script finds the mean squared velocity at each energy in bins of 0.005 meV, on up to eight randomly shifted k-meshes.", "BoltzTraP2 interpolated the bands from 215 k-points that symmetry leaves distinct, and misses further points near the edges by about 1 meV. The crystal's lattice planes lie up to 9.5 Å apart, so each k-point near a band edge was put on a line of 12 across the zone, at right angles to those planes. As a check, the sums were repeated with lines of half as many, and with a Fourier series that is smoother from one line to the next, each time with other random shifts. That changes the given tables of Seebeck coefficients and conductivities by 3% or less, with a coefficient's size taken as at least 86 μV/K and at most 500."]}, "run_times": {"this_property": ["r²SCAN+SOC single point with band energies, 3 runs (36 atoms, 18 k-points): from 19 s (bands at 5 k-points) to 68 s (bands at 67 k-points) on 16 vCPUs (AMD EPYC), summing to 2.0 min.", "r²SCAN+SOC single point with band energies (36 atoms, 18 k-points, bands at 157 k-points): 3.0 min on 16 vCPUs (Intel Xeon).", "BoltzTraP2, band interpolation and Boltzmann transport, 3 runs (36 atoms, 20 bands): from 12 s (215 irreducible k-points) to 24 s (119 irreducible k-points) on 4 vCPUs (AMD EPYC), summing to 58 s.", "BoltzTraP2, band interpolation and search for valleys (36 atoms, 20 bands, 64 irreducible k-points): 3 s on 4 vCPUs (AMD EPYC).", "Together these used 84 vCPU-minutes."]}}